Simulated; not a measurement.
{"formula": "SrB2O4", "space_group": "Pbcn", "property": "Seebeck coefficient against doping and temperature", "of": {"carriers": "holes"}, "method": {"name": "Boltzmann equation at a constant relaxation time, on HSE06's bands with spin–orbit coupling, as our own script fitted them to its levels and r²SCAN's", "program": "The DFT code and BoltzTraP2 26.3.1"}, "notes": ["BoltzTraP2 interpolated the bands from 122 k-points that symmetry leaves distinct, and misses further points near the edges by about 2 meV.", "Each mass is that of one parabolic band with as many holes and the same conductivity or Seebeck coefficient.", "The values without an axis are for grains of all orientations side by side.", "While one sign of carrier conducts, the coefficient depends on how the relaxation time changes with energy, and not on its length. The second set of values has scattering in proportion to the density of states, which in doped crystals missed measurements by more, nearly always falling short, and sometimes had the wrong sign.", "Doping only moves the Fermi level in the static crystal's bands, which is crude at 10²¹ per cm³. Phonon drag and polarons are left out, and whether the crystal can be so doped or so heated isn't calculated.", "The remaining notes are on the crystal's structure and ground state.", "A real form can lie above another if it is made at high pressure or temperature. DFT can also misrank two forms, as r²SCAN puts rutile above anatase, and hcp Co above bcc.", "The gap in r²SCAN is typically 20 to 30% too narrow, by our tests."], "caution": "Some of these results are doubtful; see the notes after them.", "values": {"net_doping_per_cm3": [1e+18, 1e+19, 1e+20, 1e+21], "seebeck_coefficient_microvolt_per_K": {"300 K": [693, 495, 300, 126], "600 K": [777, 579, 382, 189], "900 K": [820, 621, 423, 227]}, "seebeck_coefficient_with_scattering_by_density_of_states_microvolt_per_K": {"300 K": [628, 430, 237, 78], "600 K": [722, 524, 326, 138], "900 K": [772, 574, 376, 181]}, "seebeck_coefficient_by_axis_microvolt_per_K": {"a": {"300 K": [640, 442, 245, 73], "600 K": [754, 556, 360, 184], "900 K": [831, 633, 436, 249]}, "b": {"300 K": [708, 510, 315, 135], "600 K": [781, 582, 384, 188], "900 K": [815, 617, 418, 220]}, "c": {"300 K": [692, 494, 298, 124], "600 K": [786, 588, 390, 201], "900 K": [834, 636, 438, 243]}}, "conductivity_over_relaxation_time_1e18_per_ohm_m_s": {"300 K": [0.0091, 0.091, 0.89, 7.5], "600 K": [0.0064, 0.064, 0.63, 5.7], "900 K": [0.0046, 0.046, 0.45, 4.2]}, "conductivity_over_relaxation_time_by_axis_1e18_per_ohm_m_s": {"a": {"300 K": [0.0055, 0.054, 0.51, 2.7], "600 K": [0.0027, 0.027, 0.26, 2.1], "900 K": [0.0019, 0.019, 0.19, 1.7]}, "b": {"300 K": [0.019, 0.19, 1.9, 17], "600 K": [0.014, 0.14, 1.4, 13], "900 K": [0.01, 0.1, 1.0, 9.4]}, "c": {"300 K": [0.0029, 0.029, 0.29, 2.4], "600 K": [0.0021, 0.021, 0.21, 1.9], "900 K": [0.0016, 0.016, 0.16, 1.5]}}, "fermi_level_below_the_valence_band_top_eV": {"300 K": [-0.15, -0.09, -0.03, 0.06], "600 K": [-0.36, -0.24, -0.12, 0.01], "900 K": [-0.59, -0.41, -0.23, -0.05]}, "conductivity_mass_in_electron_masses": {"300 K": [3.1, 3.1, 3.2, 3.7], "600 K": [4.4, 4.4, 4.4, 4.9], "900 K": [6.1, 6.2, 6.2, 6.7]}, "seebeck_mass_in_electron_masses": {"300 K": [4.7, 4.7, 4.7, 4.8], "600 K": [4.5, 4.5, 4.5, 4.4], "900 K": [4.2, 4.2, 4.2, 4.0]}, "highest_power_factor_over_relaxation_time_1e10_W_per_m_K2_s": {"300 K": 12, "600 K": 20, "900 K": 22}, "doping_at_that_power_factor_per_cm3": {"300 K": 6e+20, "600 K": 1e+21, "900 K": 1e+21}, "seebeck_coefficient_at_that_power_factor_microvolt_per_K": {"300 K": 157, "600 K": 189, "900 K": 227}, "gap_of_these_bands_eV": 6.83}, "structure": {"cell": {"a": 12.033, "b": 4.343, "c": 6.583}, "sites": [["Sr", "4c", 0, 0.2382, 0.25], ["B", "8d", 0.1943, 0.3305, 0.6262], ["O", "8d", 0.091, 0.2364, 0.5944], ["O", "8d", 0.2112, 0.3503, 0.1471]], "relaxed_in": "r²SCAN", "starting_structure": "a measured one from the Crystallography Open Database"}, "ground_state": {"method": "r²SCAN", "program": "dft", "energy_above_hull_meV_per_atom": 7, "magnetic_order": "none"}, "notes_on_the_results": {"notes": ["The bands are r²SCAN's, corrected by a fit to HSE06's own levels at 50 k-points. Near the edges the fit misses a point that is left out of it by about 8 meV, on average.", "The bands have a gap of 6.83 eV, against a gap of 5.64 eV in r²SCAN with spin–orbit coupling.", "Within 0.3 eV of their top, the valence bands have maxima at the zone-boundary point k = (0, 0.5, 0) (one valley, shared by 2 bands), at Γ (one valley, 0.10 eV lower), at the zone-boundary point k = (0, 0.5, 0.5) (one valley, shared by 2 bands, 0.10 eV lower) and at the zone-boundary point k = (0, 0, 0.5) (one valley, 0.17 eV lower). Here k is in the reciprocal axes of the conventional cell. Near the valence band's top the fit misses one of HSE06's own levels by 40 meV, so a valley there may be only the fit's, and the holes' masses and coefficients may be well off. Valleys with a barrier of under 15 meV between them count as one.", "The highest power factor is sought among the dopings of 10¹⁷ to 10²¹ per cm³ that give the coefficient the carriers' own sign, and leave the Fermi level within 0.5 eV of the gap. At 600 and 900 K it is still rising at one of those limits.", "The remaining notes are on the crystal's structure and ground state.", "The crystal lies 7 meV per atom above another structure of this formula, one built by analogy with a form of SrB₂S₄, in space group P2_1/c."], "on_the_method": {"known_error": "In our only tests with gaps over 1 eV in r²SCAN, on three oxides and TiCoSb, whose gaps reach 2.2 eV, it fell short of all 14 measured coefficients, typically by a third."}}, "run_times": {"this_property": ["r²SCAN+SOC single point with band energies, 5 runs (28 atoms, 24 k-points): from 22 s (bands at 8 k-points) to 46 s (bands at 50 k-points) on 16 vCPUs (AMD EPYC), summing to 3.0 min.", "Gaussian-process model of a hybrid's correction to the bands, 4 runs: 1 to 2 s each on 4 vCPUs (Intel Xeon), summing to 6 s.", "HSE06+SOC single point with band energies, 6 runs (28 atoms, 18 k-points, light settings): from 98 s (bands at 6 k-points) to 2.2 min (bands at 9 k-points) on 32 vCPUs (AMD EPYC), summing to 11 min.", "BoltzTraP2, band interpolation and Boltzmann transport (28 atoms, 19 bands, 122 irreducible k-points): 5 s on 4 vCPUs (Intel Xeon).", "BoltzTraP2, band interpolation and search for valleys (28 atoms, 19 bands, 122 irreducible k-points): 3 s on 4 vCPUs (Intel Xeon).", "Together these used 6.7 vCPU-hours."]}}